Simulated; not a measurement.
{"formula": "SrPd9Pt3", "space_group": "C2/m", "property": "orbital make-up of the electronic states", "method": {"name": "r²SCAN, with Löwdin's projections of the states", "program": "our DFT code", "known_error": "In our tests on 61 crystals, our DFT code and VASP agreed within 0.05 eV on a centre and 1 point on a share nine times in ten, but another choice of orbitals often changes a share by 10 to 60% of itself, and typically moves a centre by 0.1 eV, or by 0.3 for an early metal's d and 0.7 for a metal's p."}, "notes": ["Our DFT code projects the states on free atoms' orbitals, made orthogonal by Löwdin's method, and our own script averages over energy, so counts and shares are approximate.", "A shell's centre is the mean energy of the middle 80% of its filled states, over all its element's atoms, and its marks are the means around their 10% and 90% points. Its count includes its share of the bonds, so a formally empty shell has one too.", "Energies are from the Fermi level, and states are counted down to −12 eV. A shell may have gaps between its marks, so its centre is a mean and needn't be a level. Weight in a distant band can pull a mark far out, and the centre too.", "Densities of states are of both spins, and are converged to about 5%, except beside narrow peaks and in dips. Those at the Fermi level are averaged over about 0.1 eV, so beside a steep edge they take in its tail.", "The rest of the states lies in shells that aren't named, such as most elements' outer s, or in no orbital, as between the atoms. Most metals' empty p shells aren't projected on, so their neighbours' counts and shares take in part of that weight.", "The empty d shell of Sr is projected on for the shares, and not for the counts.", "The d shell of Sr is wide enough to take in part of the neighbours' states, so its weight at the Fermi level can be too high.", "These states are calculated without spin–orbit coupling, which would split Pt 5d."], "values": {"filled_shells": {"Pd 4d": {"electrons_per_atom": 9.3, "centre_eV": -2.37, "lower_mark_eV": -4.6, "upper_mark_eV": -0.5}, "Pt 5d": {"electrons_per_atom": 8.9, "centre_eV": -3.24, "lower_mark_eV": -5.3, "upper_mark_eV": -0.6}}, "states_at_the_fermi_level_per_eV_per_atom": 1.16, "mean_states_per_eV_per_atom_in_ranges_from_the_fermi_level": {"−1.5 to 0 eV": 1.78, "−0.3 to 0 eV": 1.36, "0 to 0.3 eV": 0.88, "0 to 1.5 eV": 0.44}, "shares_at_the_fermi_level_percent": {"Pd 4d": 67, "Pt 5d": 26, "Sr 4d": 1, "the rest": 6}, "states_at_the_fermi_level_per_eV_per_atom_of_its_element": {"Sr 4d": 0.13, "Pd 4d": 1.12, "Pt 5d": 1.32}}, "structure": {"cell": {"a": 5.268, "b": 12.868, "c": 6.938, "beta": 112.05}, "sites": [["Sr", "2a", 0, 0, 0], ["Pd", "2d", 0, 0.5, 0.5], ["Pd", "8j", 0.1121, 0.3882, 0.224], ["Pd", "8j", 0.171, 0.1758, 0.3513], ["Pt", "2c", 0, 0, 0.5], ["Pt", "4e", 0.25, 0.25, 0]], "relaxed_in": "r²SCAN", "starting_structure": "a calculated one from the Alexandria database"}, "ground_state": {"method": "r²SCAN", "program": "our DFT code", "energy_above_hull_meV_per_atom": 57, "magnetic_order": "none"}, "notes_on_the_results": {"notes": ["Within 1.5 eV of the Fermi level the density of states, per eV and atom and averaged over about 0.1 eV, is highest (2.47) at −0.65 eV. Within 1.5 eV of the Fermi level it is lowest (0.22) at +1.10 eV."]}, "run_times": {"this_property": ["Our DFT code, r²SCAN single point with density of states, 2 runs (13 atoms, 384 k-points, 2,250-point k-mesh for the density of states): 66 to 75 s each on 16 vCPUs (AMD EPYC).", "Of these, the runs added for the analysis of the shells (methods run: r²SCAN) used 20 vCPU-minutes.", "Of these, the runs added for the analysis of the Fermi level (methods run: r²SCAN) used 18 vCPU-minutes.", "A calculation may also rest on runs that weren't added for it."]}}